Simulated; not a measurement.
{"series": "XPS shifts: oxygen vacancies in amorphous In–Zn oxide (In:Zn = 1:3)", "what_changes": "the site", "about": "These values are gathered from the members' own records, and the series may have further members that aren't given here. A pair of members is compared in the methods that have both. The methods disagree on it if two put it in opposite orders, each by more than any stated margin, and it's otherwise too close to tell if one is within that margin. Signs are counted likewise. A percentage is null where the mean size is within the margin. Agreement between methods doesn't show that they're right.", "quantities": [{"quantity": "the change from the perfect film in the mean initial-state shift of the O within 4 Å of the defect at charge 0, in eV", "methods_and_checks": ["Plane-wave PAW DFT in VASP 6.6.1, with the potentials In_d, Ga_d_GW, Zn, O and H, at 450 eV, in a periodic amorphous cell of about 72 metal atoms, made self-consistent at the one k-point (¼, ¼, ¼). Each run begins with a rough one in PBEsol, which in a charged cell gives a BRMIX warning, as it starts from neutral atoms. Every run is a single point at a structure that r²SCAN relaxed in our DFT code, in a cell that a learned potential had quenched. A defect's structure is a minimum from a search about one site. It needn't be the lowest there, nor its charge the stable one. The cell has one defect for about 100 O, and a uniform background cancels any charge. Its O are matched to the perfect film's by the least movement, which also names any vacant site, and a distance from the defect is from the nearest of that site and its H. r²SCAN and LAK are meta-GGAs, and HSE06 is a screened hybrid. A shift is a core electron's binding energy, as XPS sees it, less its element's mean in the perfect cell. An initial-state shift has no hole, and is that of the depth of r²SCAN's 1s level, for the metals too. A shift with the hole comes from the cost in total energy of taking an electron from one atom's O 1s, In 3d, Ga 2p or Zn 2p shell and out of the cell, while the valence electrons relax, without spin, and the atoms and the other core electrons are held. That cost less the 1s level's depth is set against its mean over eight O, or two atoms of that metal, drawn at random from the perfect cell, and the difference is added to the initial-state shift. A defect's cell is aligned with the perfect one on the levels of the half of the atoms that lie furthest from the defect. The atoms described are any hydroxyl's O, the nearest metal to any H on metal and, where electrons are trapped, the nearby metal or pair of metals whose spheres gain most s electrons in r²SCAN. Beside an H, those must also match the metals that hold the electrons in our DFT code. If that leaves no O or no metal, the most changed one is added, which is that within 4 Å whose 1s level the defect moves most, up or down. In, Ga and Zn count as bonded to O within 2.65, 2.35 and 2.5 Å, and to H within 2.45, 2.2 and 2.25, and H to O within 1.3. An initial-state shift can have the wrong sign beside a defect: in our first 450 or so defects, r²SCAN's hole added 0.4 to 1.0 eV at a hydroxyl, and took 0.3 to 1.0 eV from a metal with trapped electrons, 0.2 ± 0.1 from a hydride's metal and 0.1 ± 0.2 from an O beside a vacancy. Beside a charged defect that was alone, with no free carriers, the shifts would be roughly 0.2 eV higher for each positive charge and lower for each negative one, which can be 100% of them, and that isn't added. The few drawn atoms leave the zero of the shifts with a hole unsure by about 0.04 eV, or 8% of a shift of 0.5 eV. In five defects' cells, a cutoff of 600 eV or four k-points moved r²SCAN's shifts by at most 0.01 eV, or 2% of their mean size. Between gases, such shifts were within about 5% of those of PySCF with all electrons, though each metal had only two or three gases. No larger cell was tried, and no second code has repeated a film. Against hydroxyls' measured O 1s shifts in eight crystalline hydroxides and oxyhydroxides, r²SCAN's were 14% (0.16 eV) off on average, mostly too small, which passes our bar of 25%. LAK's and HSE06's were 12% off. In amorphous InGaZnO₄, ZnGa₂O₄ and ZnAl₂O₄, seven separations of O 1s from a metal's line, less the same in that metal's own oxide, were 92% (0.23 eV) off in r²SCAN, which misses that bar, though the sources themselves scatter by 0.1 to 0.3 eV. The shifts of metal–metal bonds in GaSe and InSe had the right sign and were 33% too small, but are too few for a test. No shift at a vacancy or a hydride was checked."], "members": [{"member": "cell 1, site 129", "note": "Its form is shallow in r²SCAN, and may ionise in a larger cell.", "r²SCAN": 0.04}, {"member": "cell 1, site 89", "note": "Its form relaxes to another structure in HSE06.", "r²SCAN": 0.01}, {"member": "cell 1, site 91", "note": "Its form is shallow in r²SCAN, and may ionise in a larger cell.", "r²SCAN": -0.06}, {"member": "cell 1, site 94", "note": "Its form is shallow in r²SCAN, and may ionise in a larger cell.", "r²SCAN": 0.09}, {"member": "cell 2, site 113", "note": "Its form is shallow in r²SCAN, and may ionise in a larger cell. Its form leaves a lasting rearrangement of the film.", "r²SCAN": 0.0}, {"member": "cell 2, site 122", "note": "Its form leaves a lasting rearrangement of the film.", "r²SCAN": 0.1}, {"member": "cell 2, site 130", "r²SCAN": 0.01}, {"member": "cell 2, site 141", "note": "Its form leaves a lasting rearrangement of the film.", "r²SCAN": 0.0}, {"member": "cell 3, site 102", "r²SCAN": 0.0}, {"member": "cell 3, site 128", "r²SCAN": 0.05}, {"member": "cell 3, site 134", "note": "Its form is shallow in r²SCAN, and may ionise in a larger cell.", "r²SCAN": -0.02}, {"member": "cell 3, site 77", "note": "Its form is shallow in r²SCAN, and may ionise in a larger cell.", "r²SCAN": 0.04}, {"member": "cell 4, site 100", "note": "Its form is shallow in r²SCAN, and may ionise in a larger cell.", "r²SCAN": 0.02}, {"member": "cell 4, site 120", "note": "Its form is shallow in r²SCAN, and may ionise in a larger cell. Its form leaves a lasting rearrangement of the film.", "r²SCAN": -0.13}, {"member": "cell 4, site 144", "note": "Its form leaves a lasting rearrangement of the film.", "r²SCAN": 0.01}, {"member": "cell 4, site 77", "note": "Its form is shallow in r²SCAN, and may ionise in a larger cell.", "r²SCAN": 0.03}, {"member": "cell 5, site 138", "note": "Its form is shallow in r²SCAN, and may ionise in a larger cell.", "r²SCAN": -0.01}, {"member": "cell 5, site 72"}, {"member": "cell 5, site 93"}, {"member": "cell 6, site 104", "note": "Its form is shallow in r²SCAN, and may ionise in a larger cell. Its form leaves a lasting rearrangement of the film."}, {"member": "cell 6, site 133", "note": "Its form is shallow in r²SCAN, and may ionise in a larger cell.", "r²SCAN": 0.01}, {"member": "cell 6, site 146", "r²SCAN": 0.05}, {"member": "cell 6, site 74", "note": "Its form is shallow in r²SCAN, and may ionise in a larger cell.", "r²SCAN": 0.1}, {"member": "cell 7, site 129", "r²SCAN": 0.01}, {"member": "cell 7, site 131", "note": "Its form is shallow in r²SCAN, and may ionise in a larger cell.", "r²SCAN": 0.03}, {"member": "cell 7, site 83", "note": "Its form is shallow in r²SCAN, and may ionise in a larger cell.", "r²SCAN": 0.04}, {"member": "cell 7, site 93", "note": "Its form leaves a lasting rearrangement of the film.", "r²SCAN": 0.08}]}, {"quantity": "the change from the perfect film in the number of the cell's O with an initial-state shift of over +0.8 eV at charge 0", "methods_and_checks": ["Plane-wave PAW DFT in VASP 6.6.1, with the potentials In_d, Ga_d_GW, Zn, O and H, at 450 eV, in a periodic amorphous cell of about 72 metal atoms, made self-consistent at the one k-point (¼, ¼, ¼). Each run begins with a rough one in PBEsol, which in a charged cell gives a BRMIX warning, as it starts from neutral atoms. Every run is a single point at a structure that r²SCAN relaxed in our DFT code, in a cell that a learned potential had quenched. A defect's structure is a minimum from a search about one site. It needn't be the lowest there, nor its charge the stable one. The cell has one defect for about 100 O, and a uniform background cancels any charge. Its O are matched to the perfect film's by the least movement, which also names any vacant site, and a distance from the defect is from the nearest of that site and its H. r²SCAN and LAK are meta-GGAs, and HSE06 is a screened hybrid. A shift is a core electron's binding energy, as XPS sees it, less its element's mean in the perfect cell. An initial-state shift has no hole, and is that of the depth of r²SCAN's 1s level, for the metals too. A shift with the hole comes from the cost in total energy of taking an electron from one atom's O 1s, In 3d, Ga 2p or Zn 2p shell and out of the cell, while the valence electrons relax, without spin, and the atoms and the other core electrons are held. That cost less the 1s level's depth is set against its mean over eight O, or two atoms of that metal, drawn at random from the perfect cell, and the difference is added to the initial-state shift. A defect's cell is aligned with the perfect one on the levels of the half of the atoms that lie furthest from the defect. The atoms described are any hydroxyl's O, the nearest metal to any H on metal and, where electrons are trapped, the nearby metal or pair of metals whose spheres gain most s electrons in r²SCAN. Beside an H, those must also match the metals that hold the electrons in our DFT code. If that leaves no O or no metal, the most changed one is added, which is that within 4 Å whose 1s level the defect moves most, up or down. In, Ga and Zn count as bonded to O within 2.65, 2.35 and 2.5 Å, and to H within 2.45, 2.2 and 2.25, and H to O within 1.3. An initial-state shift can have the wrong sign beside a defect: in our first 450 or so defects, r²SCAN's hole added 0.4 to 1.0 eV at a hydroxyl, and took 0.3 to 1.0 eV from a metal with trapped electrons, 0.2 ± 0.1 from a hydride's metal and 0.1 ± 0.2 from an O beside a vacancy. Beside a charged defect that was alone, with no free carriers, the shifts would be roughly 0.2 eV higher for each positive charge and lower for each negative one, which can be 100% of them, and that isn't added. The few drawn atoms leave the zero of the shifts with a hole unsure by about 0.04 eV, or 8% of a shift of 0.5 eV. In five defects' cells, a cutoff of 600 eV or four k-points moved r²SCAN's shifts by at most 0.01 eV, or 2% of their mean size. Between gases, such shifts were within about 5% of those of PySCF with all electrons, though each metal had only two or three gases. No larger cell was tried, and no second code has repeated a film. Against hydroxyls' measured O 1s shifts in eight crystalline hydroxides and oxyhydroxides, r²SCAN's were 14% (0.16 eV) off on average, mostly too small, which passes our bar of 25%. LAK's and HSE06's were 12% off. In amorphous InGaZnO₄, ZnGa₂O₄ and ZnAl₂O₄, seven separations of O 1s from a metal's line, less the same in that metal's own oxide, were 92% (0.23 eV) off in r²SCAN, which misses that bar, though the sources themselves scatter by 0.1 to 0.3 eV. The shifts of metal–metal bonds in GaSe and InSe had the right sign and were 33% too small, but are too few for a test. No shift at a vacancy or a hydride was checked."], "members": [{"member": "cell 1, site 129", "note": "Its form is shallow in r²SCAN, and may ionise in a larger cell.", "r²SCAN": 0.0}, {"member": "cell 1, site 89", "note": "Its form relaxes to another structure in HSE06.", "r²SCAN": 0.0}, {"member": "cell 1, site 91", "note": "Its form is shallow in r²SCAN, and may ionise in a larger cell.", "r²SCAN": 0.0}, {"member": "cell 1, site 94", "note": "Its form is shallow in r²SCAN, and may ionise in a larger cell.", "r²SCAN": 0.0}, {"member": "cell 2, site 113", "note": "Its form is shallow in r²SCAN, and may ionise in a larger cell. Its form leaves a lasting rearrangement of the film.", "r²SCAN": 0.0}, {"member": "cell 2, site 122", "note": "Its form leaves a lasting rearrangement of the film.", "r²SCAN": 0.0}, {"member": "cell 2, site 130", "r²SCAN": 0.0}, {"member": "cell 2, site 141", "note": "Its form leaves a lasting rearrangement of the film.", "r²SCAN": 0.0}, {"member": "cell 3, site 102", "r²SCAN": 0.0}, {"member": "cell 3, site 128", "r²SCAN": 0.0}, {"member": "cell 3, site 134", "note": "Its form is shallow in r²SCAN, and may ionise in a larger cell.", "r²SCAN": 0.0}, {"member": "cell 3, site 77", "note": "Its form is shallow in r²SCAN, and may ionise in a larger cell.", "r²SCAN": 0.0}, {"member": "cell 4, site 100", "note": "Its form is shallow in r²SCAN, and may ionise in a larger cell.", "r²SCAN": 0.0}, {"member": "cell 4, site 120", "note": "Its form is shallow in r²SCAN, and may ionise in a larger cell. Its form leaves a lasting rearrangement of the film.", "r²SCAN": 0.0}, {"member": "cell 4, site 144", "note": "Its form leaves a lasting rearrangement of the film.", "r²SCAN": 0.0}, {"member": "cell 4, site 77", "note": "Its form is shallow in r²SCAN, and may ionise in a larger cell.", "r²SCAN": 0.0}, {"member": "cell 5, site 138", "note": "Its form is shallow in r²SCAN, and may ionise in a larger cell.", "r²SCAN": 0.0}, {"member": "cell 5, site 72", "r²SCAN": -1.0}, {"member": "cell 5, site 93", "r²SCAN": -1.0}, {"member": "cell 6, site 104", "note": "Its form is shallow in r²SCAN, and may ionise in a larger cell. Its form leaves a lasting rearrangement of the film.", "r²SCAN": -1.0}, {"member": "cell 6, site 133", "note": "Its form is shallow in r²SCAN, and may ionise in a larger cell.", "r²SCAN": -1.0}, {"member": "cell 6, site 146", "r²SCAN": -1.0}, {"member": "cell 6, site 74", "note": "Its form is shallow in r²SCAN, and may ionise in a larger cell.", "r²SCAN": 0.0}, {"member": "cell 7, site 129", "r²SCAN": 0.0}, {"member": "cell 7, site 131", "note": "Its form is shallow in r²SCAN, and may ionise in a larger cell.", "r²SCAN": 0.0}, {"member": "cell 7, site 83", "note": "Its form is shallow in r²SCAN, and may ionise in a larger cell.", "r²SCAN": 0.0}, {"member": "cell 7, site 93", "note": "Its form leaves a lasting rearrangement of the film.", "r²SCAN": 1.0}]}, {"quantity": "the change from the perfect film in the mean initial-state shift of the O within 4 Å of the defect at charge +2, in eV", "methods_and_checks": ["Plane-wave PAW DFT in VASP 6.6.1, with the potentials In_d, Ga_d_GW, Zn, O and H, at 450 eV, in a periodic amorphous cell of about 72 metal atoms, made self-consistent at the one k-point (¼, ¼, ¼). Each run begins with a rough one in PBEsol, which in a charged cell gives a BRMIX warning, as it starts from neutral atoms. Every run is a single point at a structure that r²SCAN relaxed in our DFT code, in a cell that a learned potential had quenched. A defect's structure is a minimum from a search about one site. It needn't be the lowest there, nor its charge the stable one. The cell has one defect for about 100 O, and a uniform background cancels any charge. Its O are matched to the perfect film's by the least movement, which also names any vacant site, and a distance from the defect is from the nearest of that site and its H. r²SCAN and LAK are meta-GGAs, and HSE06 is a screened hybrid. A shift is a core electron's binding energy, as XPS sees it, less its element's mean in the perfect cell. An initial-state shift has no hole, and is that of the depth of r²SCAN's 1s level, for the metals too. A shift with the hole comes from the cost in total energy of taking an electron from one atom's O 1s, In 3d, Ga 2p or Zn 2p shell and out of the cell, while the valence electrons relax, without spin, and the atoms and the other core electrons are held. That cost less the 1s level's depth is set against its mean over eight O, or two atoms of that metal, drawn at random from the perfect cell, and the difference is added to the initial-state shift. A defect's cell is aligned with the perfect one on the levels of the half of the atoms that lie furthest from the defect. The atoms described are any hydroxyl's O, the nearest metal to any H on metal and, where electrons are trapped, the nearby metal or pair of metals whose spheres gain most s electrons in r²SCAN. Beside an H, those must also match the metals that hold the electrons in our DFT code. If that leaves no O or no metal, the most changed one is added, which is that within 4 Å whose 1s level the defect moves most, up or down. In, Ga and Zn count as bonded to O within 2.65, 2.35 and 2.5 Å, and to H within 2.45, 2.2 and 2.25, and H to O within 1.3. An initial-state shift can have the wrong sign beside a defect: in our first 450 or so defects, r²SCAN's hole added 0.4 to 1.0 eV at a hydroxyl, and took 0.3 to 1.0 eV from a metal with trapped electrons, 0.2 ± 0.1 from a hydride's metal and 0.1 ± 0.2 from an O beside a vacancy. Beside a charged defect that was alone, with no free carriers, the shifts would be roughly 0.2 eV higher for each positive charge and lower for each negative one, which can be 100% of them, and that isn't added. The few drawn atoms leave the zero of the shifts with a hole unsure by about 0.04 eV, or 8% of a shift of 0.5 eV. In five defects' cells, a cutoff of 600 eV or four k-points moved r²SCAN's shifts by at most 0.01 eV, or 2% of their mean size. Between gases, such shifts were within about 5% of those of PySCF with all electrons, though each metal had only two or three gases. No larger cell was tried, and no second code has repeated a film. Against hydroxyls' measured O 1s shifts in eight crystalline hydroxides and oxyhydroxides, r²SCAN's were 14% (0.16 eV) off on average, mostly too small, which passes our bar of 25%. LAK's and HSE06's were 12% off. In amorphous InGaZnO₄, ZnGa₂O₄ and ZnAl₂O₄, seven separations of O 1s from a metal's line, less the same in that metal's own oxide, were 92% (0.23 eV) off in r²SCAN, which misses that bar, though the sources themselves scatter by 0.1 to 0.3 eV. The shifts of metal–metal bonds in GaSe and InSe had the right sign and were 33% too small, but are too few for a test. No shift at a vacancy or a hydride was checked."], "members": [{"member": "cell 1, site 129", "note": "Its form leaves a lasting rearrangement of the film.", "r²SCAN": 0.08}, {"member": "cell 1, site 89", "r²SCAN": 0.24}, {"member": "cell 1, site 91", "r²SCAN": 0.32}, {"member": "cell 1, site 94", "r²SCAN": 0.25}, {"member": "cell 2, site 113", "note": "Its form lies over another that a wider search found at its site.", "r²SCAN": 0.16}, {"member": "cell 2, site 113, from a later search", "note": "Its form leaves a lasting rearrangement of the film.", "r²SCAN": 0.07}, {"member": "cell 2, site 122", "note": "Its form leaves a lasting rearrangement of the film.", "r²SCAN": 0.21}, {"member": "cell 2, site 130", "r²SCAN": 0.13}, {"member": "cell 2, site 141", "note": "Its form leaves a lasting rearrangement of the film.", "r²SCAN": 0.13}, {"member": "cell 3, site 102", "r²SCAN": 0.31}, {"member": "cell 3, site 128", "r²SCAN": 0.29}, {"member": "cell 3, site 134", "r²SCAN": 0.0}, {"member": "cell 3, site 77", "note": "Its form lies over another that a wider search found at its site."}, {"member": "cell 4, site 100", "note": "Its form lies over another that a wider search found at its site."}, {"member": "cell 4, site 100, from a later search", "r²SCAN": 0.24}, {"member": "cell 4, site 120", "note": "Its form leaves a lasting rearrangement of the film."}, {"member": "cell 4, site 144", "note": "Its form leaves a lasting rearrangement of the film.", "r²SCAN": -0.05}, {"member": "cell 4, site 77", "note": "Its form leaves a lasting rearrangement of the film. Its form lies over another that a wider search found at its site."}, {"member": "cell 5, site 112", "note": "Its form lies over another that a wider search found at its site.", "r²SCAN": 0.22}, {"member": "cell 5, site 112, from a later search", "r²SCAN": 0.16}, {"member": "cell 5, site 138", "note": "Its form leaves a lasting rearrangement of the film."}, {"member": "cell 5, site 72", "r²SCAN": 0.25}, {"member": "cell 5, site 93", "note": "Its form lies over another that a wider search found at its site.", "r²SCAN": 0.26}, {"member": "cell 5, site 93, from a later search", "note": "Its form leaves a lasting rearrangement of the film."}, {"member": "cell 6, site 104", "note": "Its form leaves a lasting rearrangement of the film.", "r²SCAN": 0.25}, {"member": "cell 6, site 133", "r²SCAN": -0.04}, {"member": "cell 6, site 146", "note": "Its form lies over another that a wider search found at its site.", "r²SCAN": 0.32}, {"note": "Its form leaves a lasting rearrangement of the film.", "r²SCAN": 0.19}, {"member": "cell 6, site 74", "note": "Its form lies over another that a wider search found at its site."}, {"member": "cell 6, site 74, from a later search", "r²SCAN": 0.1}, {"member": "cell 7, site 129"}, {"member": "cell 7, site 131"}, {"member": "cell 7, site 83", "r²SCAN": 0.33}, {"member": "cell 7, site 93"}]}, {"quantity": "the change from the perfect film in the number of the cell's O with an initial-state shift of over +0.8 eV at charge +2", "methods_and_checks": ["Plane-wave PAW DFT in VASP 6.6.1, with the potentials In_d, Ga_d_GW, Zn, O and H, at 450 eV, in a periodic amorphous cell of about 72 metal atoms, made self-consistent at the one k-point (¼, ¼, ¼). Each run begins with a rough one in PBEsol, which in a charged cell gives a BRMIX warning, as it starts from neutral atoms. Every run is a single point at a structure that r²SCAN relaxed in our DFT code, in a cell that a learned potential had quenched. A defect's structure is a minimum from a search about one site. It needn't be the lowest there, nor its charge the stable one. The cell has one defect for about 100 O, and a uniform background cancels any charge. Its O are matched to the perfect film's by the least movement, which also names any vacant site, and a distance from the defect is from the nearest of that site and its H. r²SCAN and LAK are meta-GGAs, and HSE06 is a screened hybrid. A shift is a core electron's binding energy, as XPS sees it, less its element's mean in the perfect cell. An initial-state shift has no hole, and is that of the depth of r²SCAN's 1s level, for the metals too. A shift with the hole comes from the cost in total energy of taking an electron from one atom's O 1s, In 3d, Ga 2p or Zn 2p shell and out of the cell, while the valence electrons relax, without spin, and the atoms and the other core electrons are held. That cost less the 1s level's depth is set against its mean over eight O, or two atoms of that metal, drawn at random from the perfect cell, and the difference is added to the initial-state shift. A defect's cell is aligned with the perfect one on the levels of the half of the atoms that lie furthest from the defect. The atoms described are any hydroxyl's O, the nearest metal to any H on metal and, where electrons are trapped, the nearby metal or pair of metals whose spheres gain most s electrons in r²SCAN. Beside an H, those must also match the metals that hold the electrons in our DFT code. If that leaves no O or no metal, the most changed one is added, which is that within 4 Å whose 1s level the defect moves most, up or down. In, Ga and Zn count as bonded to O within 2.65, 2.35 and 2.5 Å, and to H within 2.45, 2.2 and 2.25, and H to O within 1.3. An initial-state shift can have the wrong sign beside a defect: in our first 450 or so defects, r²SCAN's hole added 0.4 to 1.0 eV at a hydroxyl, and took 0.3 to 1.0 eV from a metal with trapped electrons, 0.2 ± 0.1 from a hydride's metal and 0.1 ± 0.2 from an O beside a vacancy. Beside a charged defect that was alone, with no free carriers, the shifts would be roughly 0.2 eV higher for each positive charge and lower for each negative one, which can be 100% of them, and that isn't added. The few drawn atoms leave the zero of the shifts with a hole unsure by about 0.04 eV, or 8% of a shift of 0.5 eV. In five defects' cells, a cutoff of 600 eV or four k-points moved r²SCAN's shifts by at most 0.01 eV, or 2% of their mean size. Between gases, such shifts were within about 5% of those of PySCF with all electrons, though each metal had only two or three gases. No larger cell was tried, and no second code has repeated a film. Against hydroxyls' measured O 1s shifts in eight crystalline hydroxides and oxyhydroxides, r²SCAN's were 14% (0.16 eV) off on average, mostly too small, which passes our bar of 25%. LAK's and HSE06's were 12% off. In amorphous InGaZnO₄, ZnGa₂O₄ and ZnAl₂O₄, seven separations of O 1s from a metal's line, less the same in that metal's own oxide, were 92% (0.23 eV) off in r²SCAN, which misses that bar, though the sources themselves scatter by 0.1 to 0.3 eV. The shifts of metal–metal bonds in GaSe and InSe had the right sign and were 33% too small, but are too few for a test. No shift at a vacancy or a hydride was checked."], "members": [{"member": "cell 1, site 129", "note": "Its form leaves a lasting rearrangement of the film.", "r²SCAN": 0.0}, {"member": "cell 1, site 89", "r²SCAN": 0.0}, {"member": "cell 1, site 91", "r²SCAN": 0.0}, {"member": "cell 1, site 94", "r²SCAN": 0.0}, {"member": "cell 2, site 113", "note": "Its form lies over another that a wider search found at its site.", "r²SCAN": 0.0}, {"member": "cell 2, site 113, from a later search", "note": "Its form leaves a lasting rearrangement of the film.", "r²SCAN": 0.0}, {"member": "cell 2, site 122", "note": "Its form leaves a lasting rearrangement of the film.", "r²SCAN": 0.0}, {"member": "cell 2, site 130", "r²SCAN": 0.0}, {"member": "cell 2, site 141", "note": "Its form leaves a lasting rearrangement of the film.", "r²SCAN": 0.0}, {"member": "cell 3, site 102", "r²SCAN": 1.0}, {"member": "cell 3, site 128", "r²SCAN": 0.0}, {"member": "cell 3, site 134", "r²SCAN": 1.0}, {"member": "cell 3, site 77", "note": "Its form lies over another that a wider search found at its site.", "r²SCAN": 3.0}, {"member": "cell 4, site 100", "note": "Its form lies over another that a wider search found at its site.", "r²SCAN": 0.0}, {"member": "cell 4, site 100, from a later search", "r²SCAN": 0.0}, {"member": "cell 4, site 120", "note": "Its form leaves a lasting rearrangement of the film.", "r²SCAN": 1.0}, {"member": "cell 4, site 144", "note": "Its form leaves a lasting rearrangement of the film.", "r²SCAN": 0.0}, {"member": "cell 4, site 77", "note": "Its form leaves a lasting rearrangement of the film. Its form lies over another that a wider search found at its site.", "r²SCAN": 0.0}, {"member": "cell 5, site 112", "note": "Its form lies over another that a wider search found at its site.", "r²SCAN": 0.0}, {"member": "cell 5, site 112, from a later search", "r²SCAN": 0.0}, {"member": "cell 5, site 138", "note": "Its form leaves a lasting rearrangement of the film.", "r²SCAN": -1.0}, {"member": "cell 5, site 72", "r²SCAN": 0.0}, {"member": "cell 5, site 93", "note": "Its form lies over another that a wider search found at its site.", "r²SCAN": 0.0}, {"member": "cell 5, site 93, from a later search", "note": "Its form leaves a lasting rearrangement of the film.", "r²SCAN": -1.0}, {"member": "cell 6, site 104", "note": "Its form leaves a lasting rearrangement of the film.", "r²SCAN": -1.0}, {"member": "cell 6, site 133", "r²SCAN": -1.0}, {"member": "cell 6, site 146", "note": "Its form lies over another that a wider search found at its site.", "r²SCAN": -1.0}, {"note": "Its form leaves a lasting rearrangement of the film.", "r²SCAN": -1.0}, {"member": "cell 6, site 74", "note": "Its form lies over another that a wider search found at its site.", "r²SCAN": 2.0}, {"member": "cell 6, site 74, from a later search", "r²SCAN": 0.0}, {"member": "cell 7, site 129", "r²SCAN": 0.0}, {"member": "cell 7, site 131", "r²SCAN": 0.0}, {"member": "cell 7, site 83", "r²SCAN": 1.0}, {"member": "cell 7, site 93", "r²SCAN": 2.0}]}, {"quantity": "the In 3d shift of a metal with a share of the trapped electrons at charge 0, with the hole, in eV", "methods_and_checks": ["Plane-wave PAW DFT in VASP 6.6.1, with the potentials In_d, Ga_d_GW, Zn, O and H, at 450 eV, in a periodic amorphous cell of about 72 metal atoms, made self-consistent at the one k-point (¼, ¼, ¼). Each run begins with a rough one in PBEsol, which in a charged cell gives a BRMIX warning, as it starts from neutral atoms. Every run is a single point at a structure that r²SCAN relaxed in our DFT code, in a cell that a learned potential had quenched. A defect's structure is a minimum from a search about one site. It needn't be the lowest there, nor its charge the stable one. The cell has one defect for about 100 O, and a uniform background cancels any charge. Its O are matched to the perfect film's by the least movement, which also names any vacant site, and a distance from the defect is from the nearest of that site and its H. r²SCAN and LAK are meta-GGAs, and HSE06 is a screened hybrid. A shift is a core electron's binding energy, as XPS sees it, less its element's mean in the perfect cell. An initial-state shift has no hole, and is that of the depth of r²SCAN's 1s level, for the metals too. A shift with the hole comes from the cost in total energy of taking an electron from one atom's O 1s, In 3d, Ga 2p or Zn 2p shell and out of the cell, while the valence electrons relax, without spin, and the atoms and the other core electrons are held. That cost less the 1s level's depth is set against its mean over eight O, or two atoms of that metal, drawn at random from the perfect cell, and the difference is added to the initial-state shift. A defect's cell is aligned with the perfect one on the levels of the half of the atoms that lie furthest from the defect. The atoms described are any hydroxyl's O, the nearest metal to any H on metal and, where electrons are trapped, the nearby metal or pair of metals whose spheres gain most s electrons in r²SCAN. Beside an H, those must also match the metals that hold the electrons in our DFT code. If that leaves no O or no metal, the most changed one is added, which is that within 4 Å whose 1s level the defect moves most, up or down. In, Ga and Zn count as bonded to O within 2.65, 2.35 and 2.5 Å, and to H within 2.45, 2.2 and 2.25, and H to O within 1.3. An initial-state shift can have the wrong sign beside a defect: in our first 450 or so defects, r²SCAN's hole added 0.4 to 1.0 eV at a hydroxyl, and took 0.3 to 1.0 eV from a metal with trapped electrons, 0.2 ± 0.1 from a hydride's metal and 0.1 ± 0.2 from an O beside a vacancy. Beside a charged defect that was alone, with no free carriers, the shifts would be roughly 0.2 eV higher for each positive charge and lower for each negative one, which can be 100% of them, and that isn't added. The few drawn atoms leave the zero of the shifts with a hole unsure by about 0.04 eV, or 8% of a shift of 0.5 eV. In five defects' cells, a cutoff of 600 eV or four k-points moved r²SCAN's shifts by at most 0.01 eV, or 2% of their mean size. Between gases, such shifts were within about 5% of those of PySCF with all electrons, though each metal had only two or three gases. No larger cell was tried, and no second code has repeated a film. Against hydroxyls' measured O 1s shifts in eight crystalline hydroxides and oxyhydroxides, r²SCAN's were 14% (0.16 eV) off on average, mostly too small, which passes our bar of 25%. LAK's and HSE06's were 12% off. In amorphous InGaZnO₄, ZnGa₂O₄ and ZnAl₂O₄, seven separations of O 1s from a metal's line, less the same in that metal's own oxide, were 92% (0.23 eV) off in r²SCAN, which misses that bar, though the sources themselves scatter by 0.1 to 0.3 eV. The shifts of metal–metal bonds in GaSe and InSe had the right sign and were 33% too small, but are too few for a test. No shift at a vacancy or a hydride was checked."], "members": [{"note": "Its form is shallow in r²SCAN, and may ionise in a larger cell.", "r²SCAN": -0.32, "LAK": -0.38, "HSE06": -0.44}, {"note": "Its form is shallow in r²SCAN, and may ionise in a larger cell.", "r²SCAN": -0.44}, {"member": "cell 1, site 91, In 14 (4 O)", "note": "Its form is shallow in r²SCAN, and may ionise in a larger cell.", "r²SCAN": -0.46, "LAK": -0.5, "HSE06": -0.55}, {"member": "cell 1, site 94, In 11 (5 O)", "note": "Its form is shallow in r²SCAN, and may ionise in a larger cell.", "r²SCAN": -0.4, "LAK": -0.44, "HSE06": -0.53}, {"member": "cell 2, site 113, In 11 (4 O)", "note": "Its form is shallow in r²SCAN, and may ionise in a larger cell. Its form leaves a lasting rearrangement of the film.", "LAK": -0.55, "HSE06": -0.61}, {"note": "Its form leaves a lasting rearrangement of the film.", "r²SCAN": -0.24, "LAK": -0.24, "HSE06": -0.3}, {"LAK": -0.38, "HSE06": -0.42}, {"member": "cell 3, site 102, In 17 (4 O)", "r²SCAN": 0.05, "LAK": 0.04, "HSE06": 0.03}, {"member": "cell 3, site 128, In 5 (4 O)", "r²SCAN": -0.05, "LAK": -0.08, "HSE06": -0.07}, {"member": "cell 3, site 134, In 12 (4 O)", "note": "Its form is shallow in r²SCAN, and may ionise in a larger cell.", "r²SCAN": -0.5, "LAK": -0.54, "HSE06": -0.62}, {"member": "cell 3, site 77, In 4 (4 O)", "note": "Its form is shallow in r²SCAN, and may ionise in a larger cell.", "r²SCAN": -0.35, "LAK": -0.4, "HSE06": -0.43}, {"member": "cell 4, site 120, In 6 (5 O)", "note": "Its form is shallow in r²SCAN, and may ionise in a larger cell. Its form leaves a lasting rearrangement of the film.", "r²SCAN": -0.59, "LAK": -0.61, "HSE06": -0.7}, {"member": "cell 4, site 77, In 12 (4 O)", "note": "Its form is shallow in r²SCAN, and may ionise in a larger cell.", "r²SCAN": -0.5, "LAK": -0.5, "HSE06": -0.6}, {"member": "cell 5, site 138, In 1 (3 O)", "note": "Its form is shallow in r²SCAN, and may ionise in a larger cell.", "r²SCAN": -0.49, "LAK": -0.5, "HSE06": -0.58}, {"member": "cell 5, site 138, In 10 (4 O)", "note": "Its form is shallow in r²SCAN, and may ionise in a larger cell.", "r²SCAN": -0.21, "LAK": -0.26, "HSE06": -0.29}, {"member": "cell 5, site 93, In 0 (4 O)", "r²SCAN": -0.16, "HSE06": -0.22}, {"member": "cell 6, site 133, In 16 (4 O)", "note": "Its form is shallow in r²SCAN, and may ionise in a larger cell.", "LAK": -0.56}, {"member": "cell 6, site 133, In 3 (4 O)", "note": "Its form is shallow in r²SCAN, and may ionise in a larger cell.", "r²SCAN": -0.49, "HSE06": -0.62}, {"member": "cell 6, site 74, In 9 (5 O)", "note": "Its form is shallow in r²SCAN, and may ionise in a larger cell.", "r²SCAN": 0.08, "LAK": 0.09, "HSE06": 0.03}, {"member": "cell 7, site 131, In 13 (4 O)", "note": "Its form is shallow in r²SCAN, and may ionise in a larger cell.", "r²SCAN": -0.82, "LAK": -0.88, "HSE06": -0.96}, {"member": "cell 7, site 93, In 12 (3 O)", "note": "Its form leaves a lasting rearrangement of the film.", "r²SCAN": -0.59, "LAK": -0.67}, {"member": "cell 7, site 93, In 17 (5 O)", "note": "Its form leaves a lasting rearrangement of the film.", "r²SCAN": -0.21, "LAK": -0.24, "HSE06": -0.28}]}, {"quantity": "the O 1s shift of the most changed O within 4 Å at charge 0, with the hole, in eV", "methods_and_checks": ["Plane-wave PAW DFT in VASP 6.6.1, with the potentials In_d, Ga_d_GW, Zn, O and H, at 450 eV, in a periodic amorphous cell of about 72 metal atoms, made self-consistent at the one k-point (¼, ¼, ¼). Each run begins with a rough one in PBEsol, which in a charged cell gives a BRMIX warning, as it starts from neutral atoms. Every run is a single point at a structure that r²SCAN relaxed in our DFT code, in a cell that a learned potential had quenched. A defect's structure is a minimum from a search about one site. It needn't be the lowest there, nor its charge the stable one. The cell has one defect for about 100 O, and a uniform background cancels any charge. Its O are matched to the perfect film's by the least movement, which also names any vacant site, and a distance from the defect is from the nearest of that site and its H. r²SCAN and LAK are meta-GGAs, and HSE06 is a screened hybrid. A shift is a core electron's binding energy, as XPS sees it, less its element's mean in the perfect cell. An initial-state shift has no hole, and is that of the depth of r²SCAN's 1s level, for the metals too. A shift with the hole comes from the cost in total energy of taking an electron from one atom's O 1s, In 3d, Ga 2p or Zn 2p shell and out of the cell, while the valence electrons relax, without spin, and the atoms and the other core electrons are held. That cost less the 1s level's depth is set against its mean over eight O, or two atoms of that metal, drawn at random from the perfect cell, and the difference is added to the initial-state shift. A defect's cell is aligned with the perfect one on the levels of the half of the atoms that lie furthest from the defect. The atoms described are any hydroxyl's O, the nearest metal to any H on metal and, where electrons are trapped, the nearby metal or pair of metals whose spheres gain most s electrons in r²SCAN. Beside an H, those must also match the metals that hold the electrons in our DFT code. If that leaves no O or no metal, the most changed one is added, which is that within 4 Å whose 1s level the defect moves most, up or down. In, Ga and Zn count as bonded to O within 2.65, 2.35 and 2.5 Å, and to H within 2.45, 2.2 and 2.25, and H to O within 1.3. An initial-state shift can have the wrong sign beside a defect: in our first 450 or so defects, r²SCAN's hole added 0.4 to 1.0 eV at a hydroxyl, and took 0.3 to 1.0 eV from a metal with trapped electrons, 0.2 ± 0.1 from a hydride's metal and 0.1 ± 0.2 from an O beside a vacancy. Beside a charged defect that was alone, with no free carriers, the shifts would be roughly 0.2 eV higher for each positive charge and lower for each negative one, which can be 100% of them, and that isn't added. The few drawn atoms leave the zero of the shifts with a hole unsure by about 0.04 eV, or 8% of a shift of 0.5 eV. In five defects' cells, a cutoff of 600 eV or four k-points moved r²SCAN's shifts by at most 0.01 eV, or 2% of their mean size. Between gases, such shifts were within about 5% of those of PySCF with all electrons, though each metal had only two or three gases. No larger cell was tried, and no second code has repeated a film. Against hydroxyls' measured O 1s shifts in eight crystalline hydroxides and oxyhydroxides, r²SCAN's were 14% (0.16 eV) off on average, mostly too small, which passes our bar of 25%. LAK's and HSE06's were 12% off. In amorphous InGaZnO₄, ZnGa₂O₄ and ZnAl₂O₄, seven separations of O 1s from a metal's line, less the same in that metal's own oxide, were 92% (0.23 eV) off in r²SCAN, which misses that bar, though the sources themselves scatter by 0.1 to 0.3 eV. The shifts of metal–metal bonds in GaSe and InSe had the right sign and were 33% too small, but are too few for a test. No shift at a vacancy or a hydride was checked."], "members": [{"note": "Its form is shallow in r²SCAN, and may ionise in a larger cell.", "r²SCAN": 0.5, "LAK": 0.49, "HSE06": 0.5}, {"member": "cell 1, site 89, O 139 (InZn3)", "note": "Its form relaxes to another structure in HSE06.", "r²SCAN": -0.16, "LAK": -0.18, "HSE06": -0.18}, {"member": "cell 1, site 91, O 131 (InZn3)", "note": "Its form is shallow in r²SCAN, and may ionise in a larger cell.", "r²SCAN": -0.82, "LAK": -0.85, "HSE06": -0.89}, {"note": "Its form is shallow in r²SCAN, and may ionise in a larger cell.", "r²SCAN": -0.16, "LAK": -0.19, "HSE06": -0.19}, {"member": "cell 2, site 113, O 124 (In2Zn2)", "note": "Its form is shallow in r²SCAN, and may ionise in a larger cell. Its form leaves a lasting rearrangement of the film.", "r²SCAN": -0.32, "HSE06": -0.38}, {"note": "Its form leaves a lasting rearrangement of the film.", "LAK": 0.13}, {"r²SCAN": 0.09, "LAK": 0.06}, {"note": "Its form leaves a lasting rearrangement of the film.", "r²SCAN": -0.54, "LAK": -0.53, "HSE06": -0.55}, {"member": "cell 3, site 102, O 118 (InZn3)", "r²SCAN": 0.21, "LAK": 0.2, "HSE06": 0.24}, {"member": "cell 3, site 128, O 73 (InZn3)", "r²SCAN": 0.06, "LAK": 0.06, "HSE06": 0.05}, {"member": "cell 3, site 134, O 151 (InZn3)", "note": "Its form is shallow in r²SCAN, and may ionise in a larger cell.", "r²SCAN": 0.04, "LAK": 0.0, "HSE06": 0.03}, {"member": "cell 3, site 77, O 78 (In2Zn2)", "note": "Its form is shallow in r²SCAN, and may ionise in a larger cell.", "r²SCAN": -0.39, "LAK": -0.43}, {"member": "cell 4, site 100, O 76 (In3Zn)", "note": "Its form is shallow in r²SCAN, and may ionise in a larger cell.", "HSE06": -0.38}, {"member": "cell 4, site 120, O 86 (InZn3)", "note": "Its form is shallow in r²SCAN, and may ionise in a larger cell. Its form leaves a lasting rearrangement of the film.", "r²SCAN": -0.18, "LAK": -0.24, "HSE06": -0.24}, {"note": "Its form leaves a lasting rearrangement of the film.", "r²SCAN": -0.19, "LAK": -0.2, "HSE06": -0.22}, {"member": "cell 4, site 77, O 135 (Zn4)", "note": "Its form is shallow in r²SCAN, and may ionise in a larger cell.", "LAK": 0.05, "HSE06": 0.04}, {"member": "cell 5, site 138, O 147 (In2Zn2)", "note": "Its form is shallow in r²SCAN, and may ionise in a larger cell.", "LAK": 0.13, "HSE06": 0.17}, {"member": "cell 5, site 72, O 102 (Zn4)", "r²SCAN": 0.24, "LAK": 0.22, "HSE06": 0.22}, {"member": "cell 5, site 93, O 113 (Zn4)", "r²SCAN": 0.2, "LAK": 0.17, "HSE06": 0.19}, {"member": "cell 6, site 104, O 100 (Zn4)", "note": "Its form is shallow in r²SCAN, and may ionise in a larger cell. Its form leaves a lasting rearrangement of the film."}, {"note": "Its form is shallow in r²SCAN, and may ionise in a larger cell.", "r²SCAN": -0.42, "LAK": -0.46, "HSE06": -0.53}, {"r²SCAN": 0.01, "LAK": 0.01, "HSE06": -0.03}, {"member": "cell 6, site 74, O 138 (InZn3)", "note": "Its form is shallow in r²SCAN, and may ionise in a larger cell.", "r²SCAN": 0.39}, {"member": "cell 7, site 131, O 81 (InZn3)", "note": "Its form is shallow in r²SCAN, and may ionise in a larger cell.", "r²SCAN": 0.04, "LAK": -0.03, "HSE06": -0.01}, {"member": "cell 7, site 83, O 77 (Zn4)", "note": "Its form is shallow in r²SCAN, and may ionise in a larger cell.", "LAK": -0.2, "HSE06": -0.22}, {"member": "cell 7, site 93, O 92 (InZn3)", "note": "Its form leaves a lasting rearrangement of the film.", "r²SCAN": 0.8, "LAK": 0.83, "HSE06": 0.83}]}, {"quantity": "the O 1s shift of the most changed O within 4 Å at charge +2, with the hole, in eV", "methods_and_checks": ["Plane-wave PAW DFT in VASP 6.6.1, with the potentials In_d, Ga_d_GW, Zn, O and H, at 450 eV, in a periodic amorphous cell of about 72 metal atoms, made self-consistent at the one k-point (¼, ¼, ¼). Each run begins with a rough one in PBEsol, which in a charged cell gives a BRMIX warning, as it starts from neutral atoms. Every run is a single point at a structure that r²SCAN relaxed in our DFT code, in a cell that a learned potential had quenched. A defect's structure is a minimum from a search about one site. It needn't be the lowest there, nor its charge the stable one. The cell has one defect for about 100 O, and a uniform background cancels any charge. Its O are matched to the perfect film's by the least movement, which also names any vacant site, and a distance from the defect is from the nearest of that site and its H. r²SCAN and LAK are meta-GGAs, and HSE06 is a screened hybrid. A shift is a core electron's binding energy, as XPS sees it, less its element's mean in the perfect cell. An initial-state shift has no hole, and is that of the depth of r²SCAN's 1s level, for the metals too. A shift with the hole comes from the cost in total energy of taking an electron from one atom's O 1s, In 3d, Ga 2p or Zn 2p shell and out of the cell, while the valence electrons relax, without spin, and the atoms and the other core electrons are held. That cost less the 1s level's depth is set against its mean over eight O, or two atoms of that metal, drawn at random from the perfect cell, and the difference is added to the initial-state shift. A defect's cell is aligned with the perfect one on the levels of the half of the atoms that lie furthest from the defect. The atoms described are any hydroxyl's O, the nearest metal to any H on metal and, where electrons are trapped, the nearby metal or pair of metals whose spheres gain most s electrons in r²SCAN. Beside an H, those must also match the metals that hold the electrons in our DFT code. If that leaves no O or no metal, the most changed one is added, which is that within 4 Å whose 1s level the defect moves most, up or down. In, Ga and Zn count as bonded to O within 2.65, 2.35 and 2.5 Å, and to H within 2.45, 2.2 and 2.25, and H to O within 1.3. An initial-state shift can have the wrong sign beside a defect: in our first 450 or so defects, r²SCAN's hole added 0.4 to 1.0 eV at a hydroxyl, and took 0.3 to 1.0 eV from a metal with trapped electrons, 0.2 ± 0.1 from a hydride's metal and 0.1 ± 0.2 from an O beside a vacancy. Beside a charged defect that was alone, with no free carriers, the shifts would be roughly 0.2 eV higher for each positive charge and lower for each negative one, which can be 100% of them, and that isn't added. The few drawn atoms leave the zero of the shifts with a hole unsure by about 0.04 eV, or 8% of a shift of 0.5 eV. In five defects' cells, a cutoff of 600 eV or four k-points moved r²SCAN's shifts by at most 0.01 eV, or 2% of their mean size. Between gases, such shifts were within about 5% of those of PySCF with all electrons, though each metal had only two or three gases. No larger cell was tried, and no second code has repeated a film. Against hydroxyls' measured O 1s shifts in eight crystalline hydroxides and oxyhydroxides, r²SCAN's were 14% (0.16 eV) off on average, mostly too small, which passes our bar of 25%. LAK's and HSE06's were 12% off. In amorphous InGaZnO₄, ZnGa₂O₄ and ZnAl₂O₄, seven separations of O 1s from a metal's line, less the same in that metal's own oxide, were 92% (0.23 eV) off in r²SCAN, which misses that bar, though the sources themselves scatter by 0.1 to 0.3 eV. The shifts of metal–metal bonds in GaSe and InSe had the right sign and were 33% too small, but are too few for a test. No shift at a vacancy or a hydride was checked."], "members": [{"note": "Its form leaves a lasting rearrangement of the film.", "r²SCAN": -0.06, "LAK": -0.04, "HSE06": -0.02}, {"member": "cell 1, site 89, O 107 (Zn4)", "r²SCAN": 0.1, "LAK": 0.1}, {"member": "cell 1, site 91, O 90 (InZn3)", "LAK": 0.58, "HSE06": 0.62}, {"member": "cell 1, site 94, O 123 (Zn4)", "r²SCAN": 0.26, "LAK": 0.26, "HSE06": 0.24}, {"member": "cell 2, site 113, O 96 (In2Zn2)", "note": "Its form lies over another that a wider search found at its site.", "r²SCAN": 0.23, "LAK": 0.27, "HSE06": 0.25}, {"member": "cell 2, site 113, from a later search, O 96 (In2Zn2)", "note": "Its form leaves a lasting rearrangement of the film.", "r²SCAN": 0.07, "LAK": 0.1, "HSE06": 0.08}, {"note": "Its form leaves a lasting rearrangement of the film.", "r²SCAN": 0.26, "LAK": 0.29, "HSE06": 0.3}, {"r²SCAN": 0.5, "LAK": 0.5, "HSE06": 0.53}, {"note": "Its form leaves a lasting rearrangement of the film.", "r²SCAN": 0.07, "LAK": 0.09, "HSE06": 0.07}, {"r²SCAN": 0.84, "LAK": 0.9, "HSE06": 0.92}, {"member": "cell 3, site 128, O 95 (InZn3)", "LAK": 0.59, "HSE06": 0.63}, {"member": "cell 3, site 134, O 105 (In2Zn2)", "r²SCAN": -0.49, "HSE06": -0.49}, {"note": "Its form lies over another that a wider search found at its site.", "r²SCAN": 0.59, "LAK": 0.63, "HSE06": 0.63}, {"member": "cell 4, site 100, O 96 (InZn3)", "note": "Its form lies over another that a wider search found at its site.", "r²SCAN": 0.17, "LAK": 0.16, "HSE06": 0.17}, {"member": "cell 4, site 100, from a later search, O 126 (In2Zn2)", "r²SCAN": 0.35, "HSE06": 0.38}, {"member": "cell 4, site 120, O 76 (In2Zn)", "note": "Its form leaves a lasting rearrangement of the film.", "r²SCAN": 0.4, "LAK": 0.44, "HSE06": 0.46}, {"note": "Its form leaves a lasting rearrangement of the film.", "LAK": -0.59, "HSE06": -0.62}, {"member": "cell 4, site 77, O 95 (InZn3)", "note": "Its form leaves a lasting rearrangement of the film. Its form lies over another that a wider search found at its site.", "r²SCAN": 0.08, "LAK": 0.09, "HSE06": 0.08}, {"member": "cell 5, site 112, O 113 (Zn4)", "note": "Its form lies over another that a wider search found at its site.", "r²SCAN": 0.56, "LAK": 0.58, "HSE06": 0.6}, {"member": "cell 5, site 112, from a later search, O 127 (Zn4)", "r²SCAN": 0.34, "LAK": 0.35}, {"member": "cell 5, site 138, O 101 (In3Zn)", "note": "Its form leaves a lasting rearrangement of the film.", "r²SCAN": -0.18}, {"member": "cell 5, site 72, O 102 (Zn4)", "r²SCAN": 0.58, "LAK": 0.6, "HSE06": 0.63}, {"member": "cell 5, site 93, O 139 (In2Zn2)", "note": "Its form lies over another that a wider search found at its site.", "LAK": 0.54}, {"member": "cell 5, site 93, from a later search, O 86 (InZn3)", "note": "Its form leaves a lasting rearrangement of the film."}, {"member": "cell 6, site 104, O 125 (InZn3)", "note": "Its form leaves a lasting rearrangement of the film.", "LAK": 0.53}, {"member": "cell 6, site 133, O 105 (InZn3)", "r²SCAN": 0.03, "LAK": 0.0, "HSE06": 0.03}, {"note": "Its form lies over another that a wider search found at its site.", "r²SCAN": 0.59, "LAK": 0.58, "HSE06": 0.61}, {"note": "Its form leaves a lasting rearrangement of the film.", "r²SCAN": 0.49, "LAK": 0.47}, {"member": "cell 6, site 74, O 138 (InZn3)", "note": "Its form lies over another that a wider search found at its site.", "r²SCAN": 1.16, "LAK": 1.2, "HSE06": 1.23}, {"member": "cell 6, site 74, from a later search, O 138 (InZn3)", "r²SCAN": 1.05, "LAK": 1.09, "HSE06": 1.11}, {"HSE06": 0.09}, {"member": "cell 7, site 131, O 120 (InZn3)", "LAK": 0.13}, {"member": "cell 7, site 83, O 77 (Zn4)"}, {"member": "cell 7, site 93, O 143 (In2Zn2)", "r²SCAN": 0.54, "LAK": 0.56, "HSE06": 0.56}]}, {"quantity": "the Zn 2p shift of the most changed metal within 4 Å at charge +2, with the hole, in eV", "methods_and_checks": ["Plane-wave PAW DFT in VASP 6.6.1, with the potentials In_d, Ga_d_GW, Zn, O and H, at 450 eV, in a periodic amorphous cell of about 72 metal atoms, made self-consistent at the one k-point (¼, ¼, ¼). Each run begins with a rough one in PBEsol, which in a charged cell gives a BRMIX warning, as it starts from neutral atoms. Every run is a single point at a structure that r²SCAN relaxed in our DFT code, in a cell that a learned potential had quenched. A defect's structure is a minimum from a search about one site. It needn't be the lowest there, nor its charge the stable one. The cell has one defect for about 100 O, and a uniform background cancels any charge. Its O are matched to the perfect film's by the least movement, which also names any vacant site, and a distance from the defect is from the nearest of that site and its H. r²SCAN and LAK are meta-GGAs, and HSE06 is a screened hybrid. A shift is a core electron's binding energy, as XPS sees it, less its element's mean in the perfect cell. An initial-state shift has no hole, and is that of the depth of r²SCAN's 1s level, for the metals too. A shift with the hole comes from the cost in total energy of taking an electron from one atom's O 1s, In 3d, Ga 2p or Zn 2p shell and out of the cell, while the valence electrons relax, without spin, and the atoms and the other core electrons are held. That cost less the 1s level's depth is set against its mean over eight O, or two atoms of that metal, drawn at random from the perfect cell, and the difference is added to the initial-state shift. A defect's cell is aligned with the perfect one on the levels of the half of the atoms that lie furthest from the defect. The atoms described are any hydroxyl's O, the nearest metal to any H on metal and, where electrons are trapped, the nearby metal or pair of metals whose spheres gain most s electrons in r²SCAN. Beside an H, those must also match the metals that hold the electrons in our DFT code. If that leaves no O or no metal, the most changed one is added, which is that within 4 Å whose 1s level the defect moves most, up or down. In, Ga and Zn count as bonded to O within 2.65, 2.35 and 2.5 Å, and to H within 2.45, 2.2 and 2.25, and H to O within 1.3. An initial-state shift can have the wrong sign beside a defect: in our first 450 or so defects, r²SCAN's hole added 0.4 to 1.0 eV at a hydroxyl, and took 0.3 to 1.0 eV from a metal with trapped electrons, 0.2 ± 0.1 from a hydride's metal and 0.1 ± 0.2 from an O beside a vacancy. Beside a charged defect that was alone, with no free carriers, the shifts would be roughly 0.2 eV higher for each positive charge and lower for each negative one, which can be 100% of them, and that isn't added. The few drawn atoms leave the zero of the shifts with a hole unsure by about 0.04 eV, or 8% of a shift of 0.5 eV. In five defects' cells, a cutoff of 600 eV or four k-points moved r²SCAN's shifts by at most 0.01 eV, or 2% of their mean size. Between gases, such shifts were within about 5% of those of PySCF with all electrons, though each metal had only two or three gases. No larger cell was tried, and no second code has repeated a film. Against hydroxyls' measured O 1s shifts in eight crystalline hydroxides and oxyhydroxides, r²SCAN's were 14% (0.16 eV) off on average, mostly too small, which passes our bar of 25%. LAK's and HSE06's were 12% off. In amorphous InGaZnO₄, ZnGa₂O₄ and ZnAl₂O₄, seven separations of O 1s from a metal's line, less the same in that metal's own oxide, were 92% (0.23 eV) off in r²SCAN, which misses that bar, though the sources themselves scatter by 0.1 to 0.3 eV. The shifts of metal–metal bonds in GaSe and InSe had the right sign and were 33% too small, but are too few for a test. No shift at a vacancy or a hydride was checked."], "members": [{"note": "Its form leaves a lasting rearrangement of the film.", "LAK": 0.1}, {"member": "cell 1, site 89, Zn 52 (3 O)", "r²SCAN": 0.61, "LAK": 0.59}, {"member": "cell 1, site 91, Zn 51 (3 O)", "r²SCAN": 0.53, "LAK": 0.48}, {"member": "cell 1, site 94, Zn 62 (3 O)", "LAK": 0.62, "HSE06": 0.7}, {"member": "cell 2, site 113, Zn 29 (4 O)", "note": "Its form lies over another that a wider search found at its site.", "r²SCAN": 0.53, "LAK": 0.59}, {"member": "cell 2, site 113, from a later search, Zn 29 (4 O)", "note": "Its form leaves a lasting rearrangement of the film.", "LAK": 0.4, "HSE06": 0.38}, {"r²SCAN": 0.59, "LAK": 0.6, "HSE06": 0.63}, {"note": "Its form leaves a lasting rearrangement of the film.", "r²SCAN": 0.31, "LAK": 0.35, "HSE06": 0.31}, {"member": "cell 3, site 102, Zn 32 (4 O)", "r²SCAN": 0.09, "LAK": 0.06, "HSE06": 0.1}, {"member": "cell 3, site 128, Zn 31 (4 O)", "r²SCAN": 0.01, "LAK": -0.04, "HSE06": 0.03}, {"member": "cell 3, site 134, Zn 50 (4 O)", "r²SCAN": 0.54, "LAK": 0.54}, {"member": "cell 3, site 77, Zn 52 (4 O)", "note": "Its form lies over another that a wider search found at its site.", "HSE06": 0.4}, {"member": "cell 4, site 100, Zn 63 (3 O)", "note": "Its form lies over another that a wider search found at its site.", "r²SCAN": 0.28, "LAK": 0.23, "HSE06": 0.33}, {"member": "cell 4, site 100, from a later search, Zn 39 (3 O)", "r²SCAN": 0.48, "LAK": 0.46, "HSE06": 0.53}, {"member": "cell 4, site 120, Zn 71 (4 O)", "note": "Its form leaves a lasting rearrangement of the film.", "LAK": 0.38, "HSE06": 0.4}, {"note": "Its form leaves a lasting rearrangement of the film.", "LAK": 0.48, "HSE06": 0.55}, {"member": "cell 4, site 77, Zn 39 (3 O)", "note": "Its form leaves a lasting rearrangement of the film. Its form lies over another that a wider search found at its site.", "r²SCAN": 0.53, "LAK": 0.54, "HSE06": 0.59}, {"member": "cell 5, site 112, Zn 21 (3 O)", "note": "Its form lies over another that a wider search found at its site.", "r²SCAN": 0.86, "LAK": 0.89, "HSE06": 0.96}, {"member": "cell 5, site 112, from a later search, Zn 21 (3 O)", "r²SCAN": 0.63, "LAK": 0.62, "HSE06": 0.7}, {"member": "cell 5, site 72, Zn 39 (4 O)", "r²SCAN": 0.79, "LAK": 0.78, "HSE06": 0.87}, {"member": "cell 5, site 93, Zn 34 (3 O)", "note": "Its form lies over another that a wider search found at its site.", "LAK": 0.74, "HSE06": 0.87}, {"member": "cell 5, site 93, from a later search, Zn 69 (3 O)", "note": "Its form leaves a lasting rearrangement of the film."}, {"member": "cell 6, site 104, Zn 71 (4 O)", "note": "Its form leaves a lasting rearrangement of the film.", "LAK": 0.18, "HSE06": 0.18}, {"member": "cell 6, site 133, Zn 57 (4 O)", "HSE06": 0.17}, {"note": "Its form lies over another that a wider search found at its site.", "r²SCAN": 0.78, "HSE06": 0.86}, {"note": "Its form leaves a lasting rearrangement of the film.", "r²SCAN": 0.67, "LAK": 0.64, "HSE06": 0.75}, {"member": "cell 6, site 74, Zn 68 (3 O)", "note": "Its form lies over another that a wider search found at its site.", "r²SCAN": 0.91, "LAK": 0.9, "HSE06": 1.02}, {"member": "cell 6, site 74, from a later search, Zn 68 (3 O)", "r²SCAN": 0.82, "LAK": 0.8, "HSE06": 0.92}, {"member": "cell 7, site 131, Zn 57 (4 O)", "LAK": 0.07}, {"member": "cell 7, site 83, Zn 33 (3 O)", "r²SCAN": 0.94, "LAK": 0.86, "HSE06": 1.02}]}, {"quantity": "the Zn 2p shift of a metal with a share of the trapped electrons at charge 0, with the hole, in eV", "methods_and_checks": ["Plane-wave PAW DFT in VASP 6.6.1, with the potentials In_d, Ga_d_GW, Zn, O and H, at 450 eV, in a periodic amorphous cell of about 72 metal atoms, made self-consistent at the one k-point (¼, ¼, ¼). Each run begins with a rough one in PBEsol, which in a charged cell gives a BRMIX warning, as it starts from neutral atoms. Every run is a single point at a structure that r²SCAN relaxed in our DFT code, in a cell that a learned potential had quenched. A defect's structure is a minimum from a search about one site. It needn't be the lowest there, nor its charge the stable one. The cell has one defect for about 100 O, and a uniform background cancels any charge. Its O are matched to the perfect film's by the least movement, which also names any vacant site, and a distance from the defect is from the nearest of that site and its H. r²SCAN and LAK are meta-GGAs, and HSE06 is a screened hybrid. A shift is a core electron's binding energy, as XPS sees it, less its element's mean in the perfect cell. An initial-state shift has no hole, and is that of the depth of r²SCAN's 1s level, for the metals too. A shift with the hole comes from the cost in total energy of taking an electron from one atom's O 1s, In 3d, Ga 2p or Zn 2p shell and out of the cell, while the valence electrons relax, without spin, and the atoms and the other core electrons are held. That cost less the 1s level's depth is set against its mean over eight O, or two atoms of that metal, drawn at random from the perfect cell, and the difference is added to the initial-state shift. A defect's cell is aligned with the perfect one on the levels of the half of the atoms that lie furthest from the defect. The atoms described are any hydroxyl's O, the nearest metal to any H on metal and, where electrons are trapped, the nearby metal or pair of metals whose spheres gain most s electrons in r²SCAN. Beside an H, those must also match the metals that hold the electrons in our DFT code. If that leaves no O or no metal, the most changed one is added, which is that within 4 Å whose 1s level the defect moves most, up or down. In, Ga and Zn count as bonded to O within 2.65, 2.35 and 2.5 Å, and to H within 2.45, 2.2 and 2.25, and H to O within 1.3. An initial-state shift can have the wrong sign beside a defect: in our first 450 or so defects, r²SCAN's hole added 0.4 to 1.0 eV at a hydroxyl, and took 0.3 to 1.0 eV from a metal with trapped electrons, 0.2 ± 0.1 from a hydride's metal and 0.1 ± 0.2 from an O beside a vacancy. Beside a charged defect that was alone, with no free carriers, the shifts would be roughly 0.2 eV higher for each positive charge and lower for each negative one, which can be 100% of them, and that isn't added. The few drawn atoms leave the zero of the shifts with a hole unsure by about 0.04 eV, or 8% of a shift of 0.5 eV. In five defects' cells, a cutoff of 600 eV or four k-points moved r²SCAN's shifts by at most 0.01 eV, or 2% of their mean size. Between gases, such shifts were within about 5% of those of PySCF with all electrons, though each metal had only two or three gases. No larger cell was tried, and no second code has repeated a film. Against hydroxyls' measured O 1s shifts in eight crystalline hydroxides and oxyhydroxides, r²SCAN's were 14% (0.16 eV) off on average, mostly too small, which passes our bar of 25%. LAK's and HSE06's were 12% off. In amorphous InGaZnO₄, ZnGa₂O₄ and ZnAl₂O₄, seven separations of O 1s from a metal's line, less the same in that metal's own oxide, were 92% (0.23 eV) off in r²SCAN, which misses that bar, though the sources themselves scatter by 0.1 to 0.3 eV. The shifts of metal–metal bonds in GaSe and InSe had the right sign and were 33% too small, but are too few for a test. No shift at a vacancy or a hydride was checked."], "members": [{"member": "cell 1, site 89, Zn 63 (3 O)", "note": "Its form relaxes to another structure in HSE06.", "r²SCAN": 0.02, "LAK": -0.04, "HSE06": -0.02}, {"member": "cell 1, site 89, Zn 67 (3 O)", "note": "Its form relaxes to another structure in HSE06.", "r²SCAN": 0.05, "LAK": -0.05, "HSE06": -0.03}, {"note": "Its form leaves a lasting rearrangement of the film.", "r²SCAN": 0.16, "HSE06": 0.1}, {"member": "cell 3, site 128, Zn 65 (3 O)", "r²SCAN": 0.19, "HSE06": 0.16}, {"member": "cell 3, site 77, Zn 52 (3 O)", "note": "Its form is shallow in r²SCAN, and may ionise in a larger cell.", "r²SCAN": -0.17, "LAK": -0.28, "HSE06": -0.26}, {"member": "cell 4, site 100, Zn 49 (3 O)", "note": "Its form is shallow in r²SCAN, and may ionise in a larger cell.", "r²SCAN": -0.05, "LAK": -0.07, "HSE06": -0.13}, {"note": "Its form leaves a lasting rearrangement of the film.", "r²SCAN": -0.09}, {"member": "cell 5, site 72, Zn 37 (3 O)", "r²SCAN": 0.17}, {"member": "cell 5, site 93, Zn 30 (3 O)", "r²SCAN": 0.54, "HSE06": 0.54}, {"member": "cell 6, site 104, Zn 44 (2 O)", "note": "Its form is shallow in r²SCAN, and may ionise in a larger cell. Its form leaves a lasting rearrangement of the film.", "r²SCAN": 0.1, "LAK": 0.06, "HSE06": 0.02}, {"r²SCAN": 0.32, "LAK": 0.31, "HSE06": 0.28}, {"r²SCAN": 0.24, "LAK": 0.23, "HSE06": 0.2}, {"r²SCAN": -0.24, "LAK": -0.35, "HSE06": -0.32}, {"member": "cell 7, site 83, Zn 55 (3 O)", "note": "Its form is shallow in r²SCAN, and may ionise in a larger cell.", "r²SCAN": 0.08, "LAK": -0.03, "HSE06": 0.02}]}, {"quantity": "the Zn 2p shift of a metal that gains s electrons but holds little of the trapped ones at charge 0, with the hole, in eV", "methods_and_checks": ["Plane-wave PAW DFT in VASP 6.6.1, with the potentials In_d, Ga_d_GW, Zn, O and H, at 450 eV, in a periodic amorphous cell of about 72 metal atoms, made self-consistent at the one k-point (¼, ¼, ¼). Each run begins with a rough one in PBEsol, which in a charged cell gives a BRMIX warning, as it starts from neutral atoms. Every run is a single point at a structure that r²SCAN relaxed in our DFT code, in a cell that a learned potential had quenched. A defect's structure is a minimum from a search about one site. It needn't be the lowest there, nor its charge the stable one. The cell has one defect for about 100 O, and a uniform background cancels any charge. Its O are matched to the perfect film's by the least movement, which also names any vacant site, and a distance from the defect is from the nearest of that site and its H. r²SCAN and LAK are meta-GGAs, and HSE06 is a screened hybrid. A shift is a core electron's binding energy, as XPS sees it, less its element's mean in the perfect cell. An initial-state shift has no hole, and is that of the depth of r²SCAN's 1s level, for the metals too. A shift with the hole comes from the cost in total energy of taking an electron from one atom's O 1s, In 3d, Ga 2p or Zn 2p shell and out of the cell, while the valence electrons relax, without spin, and the atoms and the other core electrons are held. That cost less the 1s level's depth is set against its mean over eight O, or two atoms of that metal, drawn at random from the perfect cell, and the difference is added to the initial-state shift. A defect's cell is aligned with the perfect one on the levels of the half of the atoms that lie furthest from the defect. The atoms described are any hydroxyl's O, the nearest metal to any H on metal and, where electrons are trapped, the nearby metal or pair of metals whose spheres gain most s electrons in r²SCAN. Beside an H, those must also match the metals that hold the electrons in our DFT code. If that leaves no O or no metal, the most changed one is added, which is that within 4 Å whose 1s level the defect moves most, up or down. In, Ga and Zn count as bonded to O within 2.65, 2.35 and 2.5 Å, and to H within 2.45, 2.2 and 2.25, and H to O within 1.3. An initial-state shift can have the wrong sign beside a defect: in our first 450 or so defects, r²SCAN's hole added 0.4 to 1.0 eV at a hydroxyl, and took 0.3 to 1.0 eV from a metal with trapped electrons, 0.2 ± 0.1 from a hydride's metal and 0.1 ± 0.2 from an O beside a vacancy. Beside a charged defect that was alone, with no free carriers, the shifts would be roughly 0.2 eV higher for each positive charge and lower for each negative one, which can be 100% of them, and that isn't added. The few drawn atoms leave the zero of the shifts with a hole unsure by about 0.04 eV, or 8% of a shift of 0.5 eV. In five defects' cells, a cutoff of 600 eV or four k-points moved r²SCAN's shifts by at most 0.01 eV, or 2% of their mean size. Between gases, such shifts were within about 5% of those of PySCF with all electrons, though each metal had only two or three gases. No larger cell was tried, and no second code has repeated a film. Against hydroxyls' measured O 1s shifts in eight crystalline hydroxides and oxyhydroxides, r²SCAN's were 14% (0.16 eV) off on average, mostly too small, which passes our bar of 25%. LAK's and HSE06's were 12% off. In amorphous InGaZnO₄, ZnGa₂O₄ and ZnAl₂O₄, seven separations of O 1s from a metal's line, less the same in that metal's own oxide, were 92% (0.23 eV) off in r²SCAN, which misses that bar, though the sources themselves scatter by 0.1 to 0.3 eV. The shifts of metal–metal bonds in GaSe and InSe had the right sign and were 33% too small, but are too few for a test. No shift at a vacancy or a hydride was checked."], "members": [{"member": "cell 1, site 91, Zn 51 (3 O)", "note": "Its form is shallow in r²SCAN, and may ionise in a larger cell.", "r²SCAN": -0.17, "LAK": -0.27, "HSE06": -0.23}, {"member": "cell 6, site 74, Zn 68 (3 O)", "note": "Its form is shallow in r²SCAN, and may ionise in a larger cell.", "r²SCAN": 0.44, "LAK": 0.4, "HSE06": 0.47}], "agreement": {"margin": 0.05, "all methods": {"on_each_member's_sign": {"agree": 2, "disagree": 0}, "on_each_pair's_order": {"agree": 1, "disagree": 0}}, "LAK against r²SCAN": {"on_each_member's_sign": {"agree": 2, "disagree": 0}, "on_each_pair's_order": {"agree": 1, "disagree": 0}, "mean_difference": -0.07, "mean_absolute_difference_as_percent_of_the_mean_size": 23.0, "mean_absolute_difference_in_changes_between_members_as_percent_of_their_mean_size": 9.8}, "HSE06 against r²SCAN": {"on_each_member's_sign": {"agree": 2, "disagree": 0}, "on_each_pair's_order": {"agree": 1, "disagree": 0}, "mean_difference": -0.015, "mean_absolute_difference_as_percent_of_the_mean_size": 14.8, "mean_absolute_difference_in_changes_between_members_as_percent_of_their_mean_size": 14.8}}}, {"quantity": "the In 3d shift of the most changed metal within 4 Å at charge +2, with the hole, in eV", "methods_and_checks": ["Plane-wave PAW DFT in VASP 6.6.1, with the potentials In_d, Ga_d_GW, Zn, O and H, at 450 eV, in a periodic amorphous cell of about 72 metal atoms, made self-consistent at the one k-point (¼, ¼, ¼). Each run begins with a rough one in PBEsol, which in a charged cell gives a BRMIX warning, as it starts from neutral atoms. Every run is a single point at a structure that r²SCAN relaxed in our DFT code, in a cell that a learned potential had quenched. A defect's structure is a minimum from a search about one site. It needn't be the lowest there, nor its charge the stable one. The cell has one defect for about 100 O, and a uniform background cancels any charge. Its O are matched to the perfect film's by the least movement, which also names any vacant site, and a distance from the defect is from the nearest of that site and its H. r²SCAN and LAK are meta-GGAs, and HSE06 is a screened hybrid. A shift is a core electron's binding energy, as XPS sees it, less its element's mean in the perfect cell. An initial-state shift has no hole, and is that of the depth of r²SCAN's 1s level, for the metals too. A shift with the hole comes from the cost in total energy of taking an electron from one atom's O 1s, In 3d, Ga 2p or Zn 2p shell and out of the cell, while the valence electrons relax, without spin, and the atoms and the other core electrons are held. That cost less the 1s level's depth is set against its mean over eight O, or two atoms of that metal, drawn at random from the perfect cell, and the difference is added to the initial-state shift. A defect's cell is aligned with the perfect one on the levels of the half of the atoms that lie furthest from the defect. The atoms described are any hydroxyl's O, the nearest metal to any H on metal and, where electrons are trapped, the nearby metal or pair of metals whose spheres gain most s electrons in r²SCAN. Beside an H, those must also match the metals that hold the electrons in our DFT code. If that leaves no O or no metal, the most changed one is added, which is that within 4 Å whose 1s level the defect moves most, up or down. In, Ga and Zn count as bonded to O within 2.65, 2.35 and 2.5 Å, and to H within 2.45, 2.2 and 2.25, and H to O within 1.3. An initial-state shift can have the wrong sign beside a defect: in our first 450 or so defects, r²SCAN's hole added 0.4 to 1.0 eV at a hydroxyl, and took 0.3 to 1.0 eV from a metal with trapped electrons, 0.2 ± 0.1 from a hydride's metal and 0.1 ± 0.2 from an O beside a vacancy. Beside a charged defect that was alone, with no free carriers, the shifts would be roughly 0.2 eV higher for each positive charge and lower for each negative one, which can be 100% of them, and that isn't added. The few drawn atoms leave the zero of the shifts with a hole unsure by about 0.04 eV, or 8% of a shift of 0.5 eV. In five defects' cells, a cutoff of 600 eV or four k-points moved r²SCAN's shifts by at most 0.01 eV, or 2% of their mean size. Between gases, such shifts were within about 5% of those of PySCF with all electrons, though each metal had only two or three gases. No larger cell was tried, and no second code has repeated a film. Against hydroxyls' measured O 1s shifts in eight crystalline hydroxides and oxyhydroxides, r²SCAN's were 14% (0.16 eV) off on average, mostly too small, which passes our bar of 25%. LAK's and HSE06's were 12% off. In amorphous InGaZnO₄, ZnGa₂O₄ and ZnAl₂O₄, seven separations of O 1s from a metal's line, less the same in that metal's own oxide, were 92% (0.23 eV) off in r²SCAN, which misses that bar, though the sources themselves scatter by 0.1 to 0.3 eV. The shifts of metal–metal bonds in GaSe and InSe had the right sign and were 33% too small, but are too few for a test. No shift at a vacancy or a hydride was checked."], "members": [{"note": "Its form leaves a lasting rearrangement of the film.", "LAK": 0.58}, {"member": "cell 5, site 138, In 8 (5 O)", "note": "Its form leaves a lasting rearrangement of the film.", "r²SCAN": -0.03, "LAK": 0.0, "HSE06": -0.04}, {"member": "cell 7, site 93, In 12 (4 O)", "r²SCAN": 0.13, "LAK": 0.07, "HSE06": 0.17}]}]}